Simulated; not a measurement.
{"formula": "BaAl2O(BO3)2", "space_group": "R32", "property": "point defect", "of": {"defect": "O vacancy", "site": ["O", "18f", 0.0269, 0.5748, 0.9328]}, "method": {"name": "DD-RSH-CAM supercell at one k-point, with the atoms held where r²SCAN left them after a search in PBEsol, and corrected for its size", "program": "VASP 6.6.1, with our DFT code for the band gap and the permittivities, and pydefect 0.10.1 for the correction", "known_error": "Seven anion vacancies' levels were 0.2 eV from measured ones on average."}, "notes": ["In our tests on nine oxides of Zn, Cd or main-group metals, DD-RSH-CAM's gap was always wider than the measured one, by 0.7 eV on average. So this gap may be too wide, and levels may lie nearer one edge or both than is given.", "The remaining notes are on the crystal's structure and ground state.", "The gap in r²SCAN is typically 20 to 30% too narrow, by our tests."], "caution": "Some of these results are doubtful; see the notes after them.", "structure": {"cell": {"a": 5.022, "c": 24.519}, "sites": [["Ba", "3a", 0, 0, 0], ["Al", "6c", 0, 0, 0.4315], ["B", "6c", 0, 0, 0.2632], ["O", "3b", 0, 0, 0.5], ["O", "18f", 0.0269, 0.5748, 0.9328]], "relaxed_in": "r²SCAN", "starting_structure": "a calculated one from the Materials Project"}, "values": {"host_band_gap_eV": 9.25, "stable_charges": [2, 0, -1], "transition_levels": [{"charges": "+2/0", "above_valence_band_eV": 4.79, "below_conduction_band_eV": 4.45}, {"charges": "0/-1", "above_valence_band_eV": 8.38, "below_conduction_band_eV": 0.87}]}, "ground_state": {"method": "r²SCAN", "program": "our DFT code", "energy_above_hull_meV_per_atom": 18, "magnetic_order": "none"}, "notes_on_the_results": {"notes": ["Charges from +2 to −2 were calculated, in a supercell of 48 atoms whose images lie 10.0 Å apart. There, at one mean-value k-point, away from Γ, VASP relaxed ten defect structures with PBEsol, and then, with r²SCAN, the best at each charge that the defect held. A relaxation stops, often at its first step in the second functional, once it is predicted to gain under 4 meV more in the first or 8 meV in the second, and that gain is counted. One that runs out of steps may have up to 50 meV left. The size correction (after Kumagai and Oba) uses a static permittivity of 4.9 to 6.2 by axis. Of two sites it is on the one that is lowest at a charge of +2, by 0.40 eV in PBEsol. Its other charges were started only there, and on another site its levels may differ.", "VASP then ran DD-RSH-CAM on five of the defect's structures and on the perfect cell, with the atoms held. Those are the states that were stable in r²SCAN or might become so, and the hybrid hasn't tested any other charge. The valence-band top is the perfect cell's highest level, moved by r²SCAN's step from its k-point to the true top, and the gap of 9.2 eV is DD-RSH-CAM's by our DFT code. DD-RSH-CAM's share of exact exchange falls from 100% at short range to 42% at long range, which is the inverse of the crystal's electronic permittivity, and is half way between at 0.4 Å.", "As the Fermi level rises through the gap, the defect's charge goes from +2 to 0, then −1. (+2/0) lies 4.79 eV above the valence-band top and 4.45 eV below the conduction-band bottom. It takes more than one electron at once (negative U), and there the charge +1 lies 0.21 eV higher. (0/−1) lies 8.38 eV above the valence-band top and 0.87 eV below the conduction-band bottom.", "Counting from the valence-band top, the study from r²SCAN's energies, in HSE06's gap of 6.4 eV, has (+2/0) at 2.61 eV; (0/−1) at 6.06 eV. That puts (+2/0) 3.78 eV and (0/−1) 0.33 eV below HSE06's conduction-band bottom.", "At a charge of +2, its nearest B (at first 1.37 Å away) moves about 0.55 Å outwards. At a charge of 0, its nearest B (at first 1.37 Å away) moves about 0.25 Å inwards. At a charge of −1, with one unpaired electron and 47% of the atoms' spin on one B, its nearest B (at first 1.37 Å away) moves about 0.25 Å inwards.", "At a charge of 0, DD-RSH-CAM leaves a force of 0.9 eV/Å, net of any in the perfect cell, on an atom, so that state might gain up to some tenths of an eV by relaxing."]}, "run_times": {"this_property": ["Our DFT code, r²SCAN DFPT permittivity and Born charges with their ground state (12 atoms, 64 k-points, further k-points of its own for the field's response): 9 s on 16 vCPUs (AMD EPYC).", "Our DFT code, RPA@r²SCAN dielectric matrix at one q-point with its ground state (12 atoms, 4 k-points, 745 empty bands, 150 eV screening cutoff): 13 s on 16 vCPUs (AMD EPYC).", "Our DFT code, DD-RSH-CAM single point (12 atoms, 32 k-points): 20 s on 16 vCPUs (AMD EPYC).", "Our DFT code, DD-RSH-CAM's screened stand-in single point with band energies (12 atoms, 32 k-points, bands at 1 k-point): 25 s on 16 vCPUs (AMD EPYC).", "Our DFT code, r²SCAN single point (12 atoms, 64 k-points): 7 s on 4 vCPUs (AMD EPYC).", "Our DFT code, HSE06 single point with band energies (12 atoms, 32 k-points, bands at 1 k-point): 22 s on 16 vCPUs (AMD EPYC).", "Our DFT code, r²SCAN single point with band energies (12 atoms, 108 k-points, bands at 4 k-points): 10 s on 4 vCPUs (AMD EPYC).", "Our DFT code, r²SCAN DFPT Γ-point phonons, permittivity and Born charges with their ground state (12 atoms, 64 k-points, further k-points of its own for the field's response): 19 s on 16 vCPUs (AMD EPYC).", "pydefect, finite-size charge corrections, 17 runs: 2 to 4 s each on 4 vCPUs (AMD EPYC), summing to 42 s.", "Its runs, timed or not, include those on the perfect crystal, and the semilocal search for the defect's structures."]}}